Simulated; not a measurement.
{"formula": "Sc3RhC4", "space_group": "C2/m", "property": "Seebeck coefficient against doping and temperature", "of": {"carriers": "holes"}, "method": {"name": "Boltzmann equation at a constant relaxation time, on r²SCAN's bands with spin–orbit coupling", "program": "The DFT code and BoltzTraP2 26.3.1", "known_error": "In our tests on six undoped semimetals at 300 K, it had the wrong sign in four, and missed the measured coefficients by 9 to 177 μV/K. In later tests with the DFT code on ScAs and WSi₂, whose bands overlap by over 1 eV, it had the right signs, and missed their small coefficients by up to 7 μV/K. Our only test on a doped crystal whose bands overlap by over 0.1 eV in r²SCAN was Cu₃SbSe₄, which is really a semiconductor, and there it missed measured coefficients by up to 340 μV/K."}, "notes": ["BoltzTraP2 interpolated the bands from 612 k-points that symmetry leaves distinct, and misses further points near the edges by about 11 meV.", "Each mass is that of one parabolic band with as many holes and the same conductivity or Seebeck coefficient. Those are of the holes alone, and count the undoped crystal's own among them.", "The values without an axis are for grains of all orientations side by side. In so low a symmetry the axes are the conductivity's principal ones, which are found anew at each doping and temperature.", "While one sign of carrier conducts, the coefficient depends on how the relaxation time changes with energy, and not on its length. The second set of values has scattering in proportion to the density of states, which in doped crystals missed measurements by more, nearly always falling short, and sometimes had the wrong sign. Among undoped semimetals it had the measured sign in CoSi, NbP, NbAs, TaAs and ScAs, but on r²SCAN's bands not in Fe₂VAl.", "Doping only moves the Fermi level in the static crystal's bands, which is crude at 10²¹ per cm³. Phonon drag and polarons are left out, and whether the crystal can be so doped or so heated isn't calculated."], "caution": "Some of these results are doubtful; see the notes after them.", "values": {"net_doping_per_cm3": [1e+18, 1e+19, 1e+20, 1e+21], "seebeck_coefficient_microvolt_per_K": {"300 K": [17, 17, 19, 27], "600 K": [19, 19, 22, 38], "900 K": [20, 20, 22, 37]}, "seebeck_coefficient_with_scattering_by_density_of_states_microvolt_per_K": {"300 K": [-33, -33, -32, -15], "600 K": [-34, -34, -34, -24], "900 K": [-29, -28, -28, -24]}, "seebeck_coefficient_by_axis_microvolt_per_K": {"best conducting": {"300 K": [14, 14, 15, 24], "600 K": [20, 20, 22, 35], "900 K": [23, 23, 25, 36]}, "second": {"300 K": [33, 33, 35, 40], "600 K": [22, 23, 26, 49], "900 K": [15, 16, 18, 41]}, "third": {"300 K": [2, 2, 3, 11], "600 K": [10, 10, 12, 24], "900 K": [20, 20, 21, 31]}}, "conductivity_over_relaxation_time_1e18_per_ohm_m_s": {"300 K": [73, 73, 74, 86], "600 K": [80, 80, 81, 90], "900 K": [90, 90, 90, 96]}, "conductivity_over_relaxation_time_by_axis_1e18_per_ohm_m_s": {"best conducting": {"300 K": [120, 120, 120, 140], "600 K": [130, 130, 130, 150], "900 K": [140, 140, 140, 150]}, "second": {"300 K": [60, 60, 62, 80], "600 K": [72, 72, 73, 85], "900 K": [87, 87, 87, 94]}, "third": {"300 K": [35, 35, 35, 37], "600 K": [37, 37, 37, 39], "900 K": [39, 39, 40, 42]}}, "undoped_seebeck_coefficient_microvolt_per_K": {"300 K": 17, "600 K": 19, "900 K": 20}, "undoped_seebeck_coefficient_with_scattering_by_density_of_states_microvolt_per_K": {"300 K": -33, "600 K": -34, "900 K": -29}, "undoped_seebeck_coefficient_by_axis_microvolt_per_K": {"best conducting": {"300 K": 14, "600 K": 20, "900 K": 23}, "second": {"300 K": 33, "600 K": 22, "900 K": 15}, "third": {"300 K": 2, "600 K": 10, "900 K": 20}}, "undoped_conductivity_over_relaxation_time_1e18_per_ohm_m_s": {"300 K": 73, "600 K": 80, "900 K": 90}, "undoped_conductivity_over_relaxation_time_by_axis_1e18_per_ohm_m_s": {"best conducting": {"300 K": 120, "600 K": 130, "900 K": 140}, "second": {"300 K": 60, "600 K": 72, "900 K": 87}, "third": {"300 K": 35, "600 K": 37, "900 K": 39}}, "undoped_carriers_of_each_sign_per_cm3": {"300 K": 6.7e+20, "600 K": 8.6e+20, "900 K": 1.1e+21}, "fermi_level_below_the_valence_band_top_eV": {"300 K": [0.24, 0.24, 0.24, 0.29], "600 K": [0.22, 0.22, 0.23, 0.28], "900 K": [0.21, 0.21, 0.21, 0.26]}, "conductivity_mass_in_electron_masses": {"300 K": [0.47, 0.47, 0.48, 0.58], "600 K": [0.58, 0.58, 0.59, 0.67], "900 K": [0.71, 0.71, 0.72, 0.78]}, "seebeck_mass_in_electron_masses": {"300 K": [2.2, 2.2, 2.3, 2.6], "600 K": [2.3, 2.3, 2.3, 2.5], "900 K": [2.3, 2.3, 2.3, 2.4]}, "highest_power_factor_over_relaxation_time_1e10_W_per_m_K2_s": {"300 K": 6.4, "600 K": 13, "900 K": 13}, "doping_at_that_power_factor_per_cm3": {"300 K": 1e+21, "600 K": 1e+21, "900 K": 1e+21}, "seebeck_coefficient_at_that_power_factor_microvolt_per_K": {"300 K": 27, "600 K": 38, "900 K": 37}, "overlap_of_these_bands_eV": 0.41}, "structure": {"cell": {"a": 5.606, "b": 12.25, "c": 5.605, "beta": 105.58}, "sites": [["Sc", "4g", 0, 0.1886, 0], ["Sc", "4h", 0, 0.3103, 0.5], ["Sc", "4i", 0.2399, 0, 0.7605], ["Rh", "4i", 0.2705, 0, 0.2708], ["C", "8j", 0.0785, 0.1286, 0.418], ["C", "8j", 0.0817, 0.3708, 0.9216]], "relaxed_in": "r²SCAN", "starting_structure": "a measured one from the Crystallography Open Database"}, "ground_state": {"method": "r²SCAN", "program": "dft", "energy_above_hull_meV_per_atom": 0, "magnetic_order": "none"}, "notes_on_the_results": {"notes": ["The undoped crystal's own electrons and holes change the coefficient by 10 μV/K or more up to 10²¹ per cm³ at 300 K, up to 10²¹ at 600 K and up to 10²¹ at 900 K, and the second set's often at heavier doping and lower temperature too. Those values hang on the overlap, and on giving electrons and holes the same relaxation time. r²SCAN can close a real gap.", "The bands have an overlap of 0.41 eV, against an overlap of 0.43 eV without spin–orbit coupling. A narrow gap or an overlap can change much with the method, and these results with it.", "Within 0.3 eV of their top, the valence bands have maxima at a point near k = (0.07, 0.01, −0.08) (2 valleys), at a point near k = (0, 0.47, 0.5) (2 valleys, 0.12 eV lower), at the zone-boundary point k = (0.5, 0.5, 0) (2 valleys, 0.18 eV lower), at a point near k = (0.06, 1, −0.49) (2 valleys, 0.22 eV lower) and further off at other points. Here k is in the reciprocal axes of the conventional cell. Valleys with a barrier of under 15 meV between them count as one.", "If the real crystal has a gap, even HSE06 may leave it too narrow or closed, since the structure was relaxed without one, which can move the bonds that set it.", "The undoped values hang on the overlap, and the coefficient above all on the assumption that electrons and holes have the same relaxation time. At 300, 600 and 900 K the two sets disagree even in its sign, so the bands alone don't settle it.", "The highest power factor is sought among the dopings of 10¹⁷ to 10²¹ per cm³ that give the coefficient the carriers' own sign, and leave the Fermi level within 0.5 eV of the overlap. At 300, 600 and 900 K it is still rising at one of those limits. At 300, 600 and 900 K its coefficient is under 100 μV/K in size, so the carriers' own conduction of heat would leave a poor thermoelectric."]}, "run_times": {"this_property": ["r²SCAN+SOC single point with band energies, 4 runs (16 atoms, 288 k-points): from 46 s (bands at 77 k-points) to 97 s (bands at 271 k-points) on 16 vCPUs (AMD EPYC), summing to 4.3 min.", "BoltzTraP2, band interpolation and Boltzmann transport (16 atoms, 11 bands, 612 irreducible k-points): 9 s on 4 vCPUs (AMD EPYC).", "BoltzTraP2, band interpolation and search for valleys (16 atoms, 11 bands, 612 irreducible k-points): 6 s on 4 vCPUs (AMD EPYC).", "Together these used 71 vCPU-minutes."]}}